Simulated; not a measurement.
{"formula": "NiRhO4", "space_group": "Cmmm", "property": "optical response and colour of a metal", "method": {"name": "r²SCAN+U (U = 2.4 eV on Ni)", "program": "dft", "known_error": "In our tests on 21 metals, its reflectance near 633 nm missed the measured one by 4 percentage points in the median, but by 19 to 28 in copper, TiN and AuAl₂, and in an earlier test by 38 in VN."}, "notes": ["The spectrum is that of independent particles, without local fields or spin–orbit coupling. The free electrons' damping isn't calculated, but taken as 0.1 eV. The transitions between bands are smeared by 0.1 eV, and their lifetimes, which would smooth peaks and dips, are left out.", "A reflectance is a flat surface's at normal incidence, and the colour is that of its mirror reflection in daylight. They and ε are means over polarisations. The film is free-standing and has that mean ε, and the sunlight is AM1.5G. The sphere is far smaller than the wavelength, and a value for a range is a mean over photon energy. The dip is the lowest clear local minimum from 390 to 750 nm, and its place is only rough.", "These are the figures of the magnetic order that is given, and can change much with that order. The plasma energy and colour can be far off if the moments are false.", "The lowest plasmon is taken as the first energy at which ε₁ rises through zero with an ε₂ under 2, or under 5 if that zero is sharp. The strongest peak of energy loss can lie far higher. Over 8 eV ε₁ often grazes zero, so the plasmon can be many eV wide, and another zero could have counted. Its energy hasn't been tested against measurement.", "The remaining notes are on the crystal's structure and ground state.", "r²SCAN+U can choose the wrong magnetic order, or give one to a crystal that really has none."], "caution": "The crystal's structure or ground state is in some doubt; see the notes after the results.", "structure": {"cell": {"a": 6.209, "b": 6.293, "c": 3.032}, "sites": [["Ni", "2a", 0, 0, 0], ["Rh", "2c", 0.5, 0, 0.5], ["O", "4h", 0.197, 0, 0.5], ["O", "4i", 0, 0.3033, 0]], "relaxed_in": "r²SCAN+U (U = 2.4 eV on Ni)", "starting_structure": "a calculated one from the Open Quantum Materials Database"}, "values": {"unscreened_plasma_energy_of_free_electrons_eV": 3.02, "least_unscreened_plasma_energy_over_polarisations_eV": 2.07, "polarisation_of_plasmon_and_onset": "along c", "lowest_plasmon_eV": 9.85, "interband_onset_eV": null, "reflectance_percent": {"450 nm": 25, "550 nm": 44, "633 nm": 51, "650 nm": 51}, "permittivity_at_633_nm": {"ε1": -4.9, "ε2": 12}, "dip_in_reflectance": {"wavelength_nm": 440, "reflectance_percent": 25}, "interband_ε2": {"0.5 eV": 18, "0.75 eV": 21, "1 eV": 24, "1.25 eV": 21, "1.5 eV": 18, "2 eV": 10, "3 eV": 4.4, "5 eV": 6.7}, "plasmonic_quality_−ε1/ε2_at_633_nm": 0.42, "colour_CIELAB": {"L*": 72, "a*": 1, "b*": 23, "C*": 23}, "sunlight_absorbed_by_an_opaque_piece_percent": 53, "daylight_through_a_10_nm_film_percent": 52, "width_of_hyperbolic_range_eV": 0.0, "absorption_of_a_small_sphere_in_water_um2_per_um3": {"400 to 700 nm": 26, "700 to 1350 nm": 8.0}, "mean_interband_ε2_from_800_to_2500_nm": 21}, "ground_state": {"method": "r²SCAN+U", "program": "dft", "energy_above_hull_meV_per_atom": 90, "magnetic_order": "ferrimagnetic"}, "notes_on_the_results": {"notes": ["The free electrons' plasma energy is 3.02 eV (3.3 along a, 2.1 along b and 3.5 along c). The plasmon is given for light polarised along c, where the crystal conducts best. That polarisation's ε₁ first rises through zero at 1.47 eV, but with an ε₂ of 9.7 that is too damped to count as a plasmon. The lowest zero that is sharp, or has little loss, is the plasmon at 9.85 eV.", "Up to 8 eV, the mean ε₂ of the transitions between bands has local peaks of 24 at 1.0 eV and 7.9 at 6.0 eV. For light polarised along c, the ε₂ of the transitions between bands is already over 1 at 0.3 eV, the lowest energy that is looked at, so no onset is given. A clear window, in which it stays under 1 just above the plasmon, is looked for only where the plasmon lies under 5 eV.", "At 633 nm, by axis, ε is −13 + 16i along a, −1.5 + 10i along b and 0.10 + 8.5i along c. Depending on the polarisation, it reflects 70% along a, 45% along b and 39% along c, a contrast of 30 points by the unrounded values.", "Between 0.5 and 5 eV, a small sphere of it in water absorbs with its most prominent peak at 2.52 eV, where its cross-section for each volume is 36 μm² per μm³ and ε is −4.2 + 4.8i for the polarisation that absorbs most. By 5 eV that cross-section has risen further, to 45. The sphere's plasmon needs ε₁ near −3.5 and a small ε₂.", "From 0.38 eV to 3.01 eV, ε₁ is negative for one polarisation and positive for another, and that is the widest of several such stretches. But to count as hyperbolic it has to be larger in size than ε₂ in both, and no such range is 0.05 eV wide. Within that stretch it comes nearest at 2.61 eV, where ε is −3.2 + 4.5i along a, 1.9 + 3.1i along b and 2.6 + 3.7i along c.", "The remaining notes are on the crystal's structure and ground state.", "The crystal comes out as a metal with its U, which suits insulators: a U favours moments, and an order of charges or orbitals that would open a gap can be missed.", "The ground state leaves out spin–orbit coupling, which is strong on Rh, and can change or remove the moments, and with them the order and any gap."]}, "run_times": {"this_property": ["r²SCAN+U single point with independent-particle optics (6 atoms, 1,440 k-points, 360-point k-mesh for the optics, 61 bands, k·p interpolation between the k-points, spin-polarised): 77 s on 4 vCPUs (Intel Xeon)."]}}